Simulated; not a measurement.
{"formula": "SrHfN2", "space_group": "R-3m", "property": "point defect", "of": {"defect": "Nb on Hf's site"}, "method": {"name": "DD-RSH-CAM supercell at one k-point, with the atoms held where r²SCAN left them after a search in PBEsol, and corrected for its size", "program": "VASP 6.6.1, with our DFT code for the band gap and the permittivities, and pydefect 0.10.1 for the correction", "known_error": "Seventeen donors' levels were 0.19 eV from measured ones on average, but the six deeper than 0.1 eV were 0.4 off and the worst 1.7."}, "notes": ["Charges from +1 to −1 were calculated, in a supercell of 64 atoms whose images lie 9.7 Å apart. There, at one mean-value k-point, away from Γ, VASP relaxed nine defect structures with PBEsol, and then, with r²SCAN, the best at each charge that the defect held. A relaxation stops, often at its first step in the second functional, once it is predicted to gain under 4 meV more in the first or 8 meV in the second, and that gain is counted. One that runs out of steps may have up to 50 meV left. The size correction (after Kumagai and Oba) uses a static permittivity of 39 to 143 by axis.", "Only the nearest neighbours are listed, so longer bonds may be left out.", "A shallow level's depth isn't the hybrid's own, since the model takes its mass and permittivity from the study in r²SCAN.", "The remaining notes are on the crystal's structure and ground state.", "A real form can lie above another if it is made at high pressure or temperature. DFT can also misrank two forms, as r²SCAN puts rutile above anatase, and hcp Co above bcc."], "caution": "Some of these results are doubtful; see the notes after them.", "values": {"host_band_gap_eV": 1.27, "stable_charges": [1, 0], "transition_levels": [{"charges": "+1/0", "above_valence_band_eV": 1.27, "below_conduction_band_eV": 0.0, "kind": "shallow donor"}]}, "structure": {"cell": {"a": 3.341, "c": 17.712}, "sites": [["Sr", "3a", 0, 0, 0], ["Hf", "3b", 0, 0, 0.5], ["N", "6c", 0, 0, 0.2328]], "relaxed_in": "r²SCAN", "starting_structure": "a calculated one from the Materials Project"}, "ground_state": {"method": "r²SCAN", "program": "our DFT code", "energy_above_hull_meV_per_atom": 17, "magnetic_order": "none"}, "notes_on_the_results": {"notes": ["VASP then ran DD-RSH-CAM on three of the defect's structures and on the perfect cell, with the atoms held. Those are the states that were stable in r²SCAN or might become so, with any other spin that lay lowest in PBEsol but that neither of the two could hold, and the hybrid hasn't tested any other charge. The valence-band top is the perfect cell's highest level, moved by r²SCAN's step from its k-point to the true top, and the gap of 1.3 eV is DD-RSH-CAM's by our DFT code. These values leave out spin–orbit coupling, which narrows the ground state's gap by 0.04 eV. DD-RSH-CAM's share of exact exchange falls from 100% at short range to 12% at long range, which is the inverse of the crystal's electronic permittivity, and is half way between at 0.3 Å. Where a band edge is made of d levels whose shell isn't full, DD-RSH-CAM's gap can be far too wide: by 1 to 3 eV in the monoxides from MnO to NiO (Liu et al., 2020, J. Phys.: Condens. Matter 32, 015502). In our tests it is 0.7 eV too wide in TiO₂, whose shell is empty, and in LiCoO₂, whose cobalt has no moment, it is 6.5 eV where HSE06 gives 4.2.", "As the Fermi level rises through the gap, the defect's charge goes from +1 to 0. (+1/0) is shallow: no deeper state of its electron was found, and a hydrogen-like model with a calculated band mass of 0.29 free-electron masses binds it by under 0.01 eV. No negative state was found to be stable in the gap.", "Counting from the valence-band top, the study from r²SCAN's energies, in HSE06's gap of 1.2 eV, has (+1/0) shallow, under 0.01 eV from the conduction-band bottom by a hydrogen-like model.", "At a charge of +1, it has 6 N at 2.18 to 2.21 Å, where Hf had 6 N at 2.26 Å.", "Where Nb has a partly filled d or f shell, its levels are less sure, since its structures and spins come from semilocal functionals, and a hybrid too can misplace such a shell. At a charge of −1 the extra electrons spread widely from each of the search's usual starting structures that settled in PBEsol, whose conduction band lies too low. So three distorted starting structures were relaxed again at a k-point where that band lies 1.23 eV higher. None gave a settled structure with those electrons localised in the gap. A DX centre isn't ruled out.", "These further numbers aren't settled. Another state at a charge of 0 isn't counted, since a carrier has a wide orbital, which in so small a cell gains too much by exchange with itself. If it is counted, then by DD-RSH-CAM's own states, at +1 and 0, (+1/0) lies 0.40 eV inside the conduction band. The energy of so spread an electron depends on the cell. At its one k-point, the perfect crystal's lowest empty level lies 0.81 eV above the conduction-band bottom, and the electron gains up to 0.22 eV by exchange with itself.", "The remaining notes are on the crystal's structure and ground state.", "The crystal lies 17 meV per atom above another structure of this formula, one from the Materials Project in space group P4/nmm.", "At its size, the gap in r²SCAN is typically 20 to 40% too narrow, by our tests, and can be under half the real one."]}, "run_times": {"this_property": ["Our DFT code, r²SCAN DFPT permittivity and Born charges with their ground state (4 atoms, 400 k-points, 1,350-point k-mesh for the density and further k-points of its own for the field's response): 62 s on 4 vCPUs (AMD EPYC).", "Our DFT code, RPA@r²SCAN dielectric matrix at one q-point with its ground state (4 atoms, 16 k-points, 512 empty bands, 150 eV screening cutoff): 5 s on 4 vCPUs (AMD EPYC).", "Our DFT code, DD-RSH-CAM single point (4 atoms, 256 k-points): 23 s on 16 vCPUs (AMD EPYC).", "Our DFT code, r²SCAN single point (4 atoms, 196 k-points): 7 s on 4 vCPUs (Intel Xeon).", "Our DFT code, HSE06 single point (4 atoms, 256 k-points): 21 s on 16 vCPUs (AMD EPYC).", "Our DFT code, r²SCAN single point with band energies (4 atoms, 432 k-points, bands at 4 k-points): 10 s on 4 vCPUs (Intel Xeon).", "Our DFT code, r²SCAN DFPT Γ-point phonons, permittivity and Born charges with their ground state (4 atoms, 400 k-points, 1,350-point k-mesh for the density and further k-points of its own for the field's response): 3.5 min on 4 vCPUs (AMD EPYC).", "pydefect, finite-size charge corrections, 9 runs: 2 to 3 s each on 4 vCPUs, summing to 19 s.", "Its runs, timed or not, include those on the perfect crystal, and the semilocal search for the defect's structures."]}}